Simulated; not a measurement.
{"formula": "C4H3N3O4Zn", "space_group": "Pca2_1", "property": "refractive index and optical absorption", "method": {"name": "r²SCAN+rVV10 by independent particles, moved to HSE06's gap, without excitons, local fields, phonons or spin–orbit coupling", "program": "dft", "known_error": "In our tests on 54 crystals with direct gaps over 1.2 eV, it missed the refractive index measured below the gap by 3% on average, while Abbe numbers were about a quarter too high, and absorption near the edge was often only half the measured."}, "notes": ["Local fields would lower the index and the absorption most for light polarised perpendicular to its layers. In our tests on four layered semiconductors, that index less the one within the layers was 0.2 to 0.6 too high, so a large birefringence may be half the real one, and a small one many times too small or of the wrong sign.", "The onsets share the error of HSE06's gap. In our tests on 150 semiconductors to which it gave 1 to 4 eV, HSE06 missed the measured gap by 0.3 eV on average, and was up to about 1 eV too narrow in ionic ones.", "Coordinates of k are in the reciprocal axes of the conventional cell.", "The remaining notes are on the crystal's structure and ground state.", "The gap in r²SCAN+rVV10 is typically 20 to 30% too narrow, by our tests."], "values": {"refractive_index_at_long_wavelengths": 1.79, "electronic_permittivity": 3.19, "refractive_index_at_589_nm": 1.88, "refractive_index_at_589_nm_by_polarisation": {"along a": 2.02, "along b": 1.76, "along c": 1.86}, "birefringence_at_long_wavelengths": 0.197, "birefringence_at_589_nm": 0.252, "abbe_number": 8.5, "onset_of_direct_absorption_at_1_per_μm_eV": 3.35, "onset_above_band_gap_eV": 0.0, "onset_of_direct_absorption_at_10_per_μm_eV": 3.39, "direct_absorption_at_589_nm_per_μm": 0, "efficiency_of_an_ideal_solar_cell_0.5_μm_thick_by_direct_absorption_percent": 2.0}, "structure": {"cell": {"a": 13.982, "b": 4.546, "c": 10.662}, "sites": [["Zn", "4a", 0.1478, 0.215, 0], ["C", "4a", 0.0346, 0.7436, 0.0199], ["C", "4a", 0.1324, 0.9736, 0.7387], ["C", "4a", 0.1813, 0.9691, 0.6253], ["C", "4a", 0.2366, 0.207, 0.2591], ["O", "4a", 0.0209, 0.0171, 0.0191], ["O", "4a", 0.0876, 0.4084, 0.2557], ["O", "4a", 0.1158, 0.6333, 0.9991], ["O", "4a", 0.1766, 0.4648, 0.4224], ["N", "4a", 0.1623, 0.3701, 0.3151], ["N", "4a", 0.1853, 0.1258, 0.823], ["N", "4a", 0.2354, 0.1171, 0.1395], ["H", "4a", 0.0267, 0.4008, 0.5383], ["H", "4a", 0.064, 0.8789, 0.7621], ["H", "4a", 0.1606, 0.8716, 0.5374]], "relaxed_in": "r²SCAN+rVV10", "starting_structure": "a measured one from the Crystallography Open Database"}, "ground_state": {"method": "r²SCAN+rVV10", "program": "dft", "energy_above_hull_meV_per_atom": 388, "magnetic_order": "none"}, "notes_on_the_results": {"notes": ["Every transition is moved up by 0.76 eV, which makes the least direct gap 3.35 eV, as in HSE06. That is also its band gap.", "The transition across r²SCAN+rVV10's least direct gap, at the zone-boundary point k = (0, 0.5, 0), is weak: its Kane energy 2|p|²/m is 0.35 eV, as a mean over polarisations (0.00 along a, 0.30 along b and 0.74 along c). Several states lie at each end, and the Kane energy is summed over those at one end. The first transition at that point whose mean Kane energy is 1 eV or more lies 0.10 eV higher. But absorption is strong just above that gap, so the transition across the least direct gap doesn't describe the edge.", "The polarisations' onsets lie close together: their spread, from where one reaches 1 per μm to where all do, is 0.02 eV.", "Up to 10 eV, the mean ε₂, smoothed by 0.1 eV, has peaks of 6.4 at 3.6 eV, 3.0 at 5.5 eV, 3.3 at 7.2 eV and 2.4 at 8.7 eV."]}, "run_times": {"this_property": ["HSE06 single point with band energies (60 atoms, 20 k-points, bands at 6 k-points): 48 s on 32 vCPUs (AMD EPYC).", "r²SCAN+rVV10 single point with independent-particle optics (60 atoms, 24 k-points, 296 bands, k·p interpolation between the k-points): 56 s on 16 vCPUs (AMD EPYC).", "r²SCAN+rVV10 single point with independent-particle optics (60 atoms, 24 k-points, 1 k-point for the optics, 87 empty bands): 43 s on 16 vCPUs (AMD EPYC).", "Together these used 52 vCPU-minutes."]}}